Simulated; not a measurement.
{"formula": "Gd5Tc2O12", "space_group": "C2/m", "property": "refractive index and optical absorption", "method": {"name": "r²SCAN by independent particles, moved to HSE06's gap, without excitons, local fields, phonons or spin–orbit coupling", "program": "dft", "known_error": "We have no test on magnets, and in our tests on 54 other crystals with direct gaps over 1.2 eV, it missed the refractive index measured below the gap by 3% on average."}, "notes": ["The onsets share the error of HSE06's gap. In our one test on a magnet of a 4d or 5d metal HSE06's gap was about 2 eV wider than the measured one, and in 44 magnetic insulators of 3d metals it missed by 0.7 eV on average.", "The remaining notes are on the crystal's structure and ground state.", "r²SCAN can choose the wrong magnetic order, or give one to a crystal that really has none."], "caution": "Some of these results are doubtful; see the notes after them.", "values": {"refractive_index_at_long_wavelengths": 2.52, "electronic_permittivity": 6.37, "refractive_index_at_589_nm": 2.19, "refractive_index_at_589_nm_by_polarisation": {"at 5° from b": 2.0, "at 12° from c": 2.19, "at 28° from a": 2.38}, "birefringence_at_long_wavelengths": 0.764, "birefringence_at_589_nm": 0.376, "abbe_number": null, "onset_of_direct_absorption_at_1_per_μm_eV": 1.28, "onset_above_band_gap_eV": 0.09, "onset_of_direct_absorption_at_10_per_μm_eV": 1.3, "direct_absorption_at_589_nm_per_μm": 0, "efficiency_of_an_ideal_solar_cell_0.5_μm_thick_by_direct_absorption_percent": 15.0}, "structure": {"cell": {"a": 12.527, "b": 5.715, "c": 7.547, "beta": 107.78}, "sites": [["Gd", "2a", 0, 0, 0], ["Gd", "4i", 0.3051, 0, 0.1428], ["Gd", "4i", 0.3129, 0, 0.6709], ["Tc", "4h", 0, 0.2216, 0.5], ["O", "4i", -0.0002, 0, 0.3012], ["O", "4i", 0.499, 0, 0.3265], ["O", "8j", 0.1545, 0.2515, 0.0755], ["O", "8j", 0.1621, 0.2508, 0.5812]], "relaxed_in": "r²SCAN", "starting_structure": "a guess, made by putting other elements into another crystal's structure, and relaxing or resizing it with learned potentials"}, "ground_state": {"method": "r²SCAN", "program": "dft", "energy_above_hull_meV_per_atom": 0, "magnetic_order": "antiferromagnetic"}, "notes_on_the_results": {"notes": ["Every transition is moved up by 1.03 eV, which makes the least direct gap 1.28 eV, as in HSE06. The band gap in HSE06 is 1.19 eV, and without phonons nothing is absorbed between the two.", "The transition across r²SCAN's least direct gap is weak: its Kane energy 2|p|²/m is 0.04 eV, as a mean over polarisations. The first transition at that point whose mean Kane energy is 1 eV or more lies 2.99 eV higher. But absorption is strong just above that gap, so the transition across the least direct gap doesn't describe the edge.", "The polarisations' onsets lie close together: their spread, from where one reaches 1 per μm to where all do, is 0.04 eV.", "Up to 8 eV, the mean ε₂, smoothed by 0.1 eV, has peaks of 8.8 at 1.4 eV, 1.8 at 2.9 eV and 5.7 at 4.2 eV.", "The mean index rises by 0.3007 from 656 to 486 nm, for an Abbe number of 4.0, which doesn't count, since the crystal absorbs at or near those wavelengths.", "Sunlight (AM1.5G) offers 40.6 mA/cm² above the band gap of 1.19 eV, of which a film 500 nm thick on a mirror, with no reflection at its front, absorbs 18.7 by direct transitions. With only the radiative loss of a perfect absorber with that gap, a film's efficiency would be 15.0%. That is as uncertain as the absorption near the edge.", "The shift exceeds the gap that it corrects, so the strength of the absorption near the edge is uncertain. Where that absorption is strong, the index is uncertain too, even at long wavelengths. In a magnet one shift for all transitions is crude, and those within an ion's own shell, which colour many such crystals, are missing. r²SCAN misplaces the f levels of Gd, so the transitions from or to them are unreliable.", "HSE06 can hold up moments and open a false gap in a compound of a 4d or 5d metal that is really a metal, as many ruthenates and molybdates are.", "The remaining notes are on the crystal's structure and ground state.", "Without a U, the gap in r²SCAN of a compound with moments on an open d shell can be several times too narrow."]}, "run_times": {"this_property": ["HSE06 single point with band energies, 2 runs (38 atoms, 18 k-points, bands at 7 k-points, spin-polarised): 2.0 to 6.0 min each on 32 vCPUs (Intel Xeon).", "PBEsol+U single point, 6 runs (38 atoms, 8 k-points, spin-polarised): 34 to 69 s each on 4 vCPUs (Intel Xeon), summing to 4.6 min.", "PBEsol+U search for the lowest filling of the orbitals (38 atoms, 8 k-points, spin-polarised, light settings): 3.3 min on 16 vCPUs (AMD EPYC).", "r²SCAN single point with independent-particle optics (38 atoms, 90 k-points, 443 bands, k·p interpolation between the k-points, spin-polarised): 7.7 min on 16 vCPUs (Intel Xeon).", "r²SCAN single point with independent-particle optics (38 atoms, 90 k-points, 1 k-point for the optics, 184 empty bands, spin-polarised): 5.6 min on 16 vCPUs (Intel Xeon).", "Together these used 9.0 vCPU-hours."]}}